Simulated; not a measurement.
{"material": "NbCrN on InP(110)", "family": "metallic compounds on III–V and II–VI semiconductors", "design": {"semiconductor": "InP", "face": "(110)", "contact": "NbCrN"}, "name": "NbCrN on InP(110)", "semiconductor": "InP", "semiconductor_face": "(110)", "contact": "NbCrN", "contact_structure": "relaxed from COD 1528599", "contact_space_group": "P4/nmm", "spin": "none, so any magnetic order is left out", "terminating_element": null, "segregated_element": null, "method": "Periodic cells of alternating semiconductor and contact, each with two interfaces and its own orientation of the contact, which takes the strain. The learned potential PET-MAD chose each cell's endings and arrangement. Our DFT code then relaxed all but the semiconductor's middle in r²SCAN (PAW, 480 eV). A barrier joins r²SCAN's Fermi level to the bulk's HSE06 band edges through the electrostatic potential in that middle, with spin–orbit coupling in the valence edge. It and the interface energy are means of the cell's two interfaces. The interface energy is against the bulk semiconductor and the strained contact, whose strain energy is the learned potential's, at the chemical potentials given, which are in the middle of any range that is left free, and against the pure element for any added atoms. That with no reservoir has each cell at the potentials that favour it least, of those that the two crystals allow. A relaxation has settled once its forces are under 0.12 eV/Å and the next step promises under 0.03 eV, or once they are under 0.35 eV/Å and two steps have gained under 0.03 eV.", "check_against_measurements": {"summary": "This method failed its comparison with measurements on such contacts. Against 47 published barriers of cleanly laid contacts on III–V crystals, nearly all pure metals and two on an antimony-covered face, it was 0.30 eV off (root mean square), and 0.19 eV too low on average. The difference between two contacts on one crystal was 0.22 eV off, which is worse than the 0.17 eV of predicting none, though the difference between two semiconductors under one metal did beat that. These compounds, the ordered alloys and interface energies are unchecked. So these values are this method's, and aren't known to be a real contact's.", "properties": {}}, "notes": ["with one cell, the barrier is that of the arrangement found, and another search could give a different one", "every interface is clean and at 0 K; the search lets the outer 3 to 4 Å of each crystal mix, which for a reactive metal can take up most or all of the contact, as that may be only 11 Å thick", "the search is short and can miss the lowest arrangement, and the barriers have no image lowering or band bending", "the k-mesh is shifted to leave out the zone's centre, so states at a band's very edge aren't sampled; a negative barrier means that the Fermi level lies in the band, and its size is rough", "VASP supplied the band edges' small steps from the k-mesh to the true extrema, and the spin–orbit shift"], "electron_barrier_eV": 0.44, "hole_barrier_eV": 0.9, "hse06_band_gap_eV": 1.34, "interface_energy_J_per_m2": 0.58, "interface_energy_with_no_reservoir_J_per_m2": 2.07, "values_are": "means over the cells", "cells_without_a_result": 0, "barrier_standard_error_eV": 0.14, "barrier_standard_error_is": "from the 0.14 eV by which such a contact's cells usually scatter", "chemical_potentials_against_the_elements_eV": {"In": -0.38, "P": -0.38, "Nb": -0.89, "Cr": -0.89, "N": -0.89}, "cells": [{"contact_face": "(001)", "contact_strains_percent": [4.1, -1.9], "area_angstrom2": 73.9, "formula": "Cr20In39N31Nb33P40", "electron_barrier_eV": 0.44, "hole_barrier_eV": 0.9, "interface_energy_J_per_m2": 0.58, "rough_electron_barriers_at_the_semiconductors_upper_and_lower_faces_from_the_field_in_its_middle_eV": [0.3, 0.57], "depth_of_the_deepest_atom_whose_bonding_differs_from_the_bulks_angstrom": 4.1, "k_mesh": [4, 2, 1], "largest_force_eV_per_angstrom": 0.103, "relaxation_settled": true, "thickest_mixed_layer_angstrom": 0.0, "contact_atoms": 84, "contact_atoms_over_3.6_angstrom_from_the_semiconductors": 50, "structure_from_the_learned_potential": {"lattice_angstrom": [[0.0, 5.904, 0.0], [-12.523, 0.0, 0.0], [-5.635, -2.377, 40.196]], "species": ["N", "N", "N", "N", "N", "N", "N", "N", "Nb", "Nb", "Nb", "Nb", "Nb", "Nb", "Nb", "Nb", "Cr", "Cr", "Cr", "Cr", "Nb", "In", "P", "P", "P", "P", "In", "P", "In", "In", "P", "In", "In", "In", "P", "P", "In", "In", "P", "In", "In", "In", "P", "P", "P", "In", "In", "In", "P", "P", "P", "In", "In", "In", "P", "P", "P", "In", "In", "In", "P", "P", "P", "In", "In", "In", "P", "P", "P", "In", "In", "In", "P", "P", "P", "P", "P", "P", "In", "In", "In", "In", "In", "In", "P", "P", "P", "P", "P", "P", "In", "In", "In", "In", "In", "In", "P", "P", "P", "P", "Nb", "Nb", "Nb", "Nb", "N", "N", "N", "Nb", "N", "Nb", "Nb", "Nb", "N", "N", "N", "N", "N", "N", "N", "N", "N", "N", "N", "Nb", "Nb", "Nb", "Nb", "Nb", "Nb", "Nb", "Nb", "Cr", "Cr", "Cr", "Cr", "Cr", "Cr", "Cr", "Cr", "Cr", "Cr", "Cr", "Cr", "Cr", "Cr", "Cr", "Cr", "Nb", "Nb", "Nb", "Nb", "Nb", "Nb", "Nb", "Nb", "N", "N", "N", "N", "N", "N", "N", "N"], "cartesian_positions_angstrom": [[-6.027, 4.459, -14.482], [-2.905, 1.504, -14.35], [-9.155, 4.453, -14.464], [-12.318, 4.455, -14.396], [-9.135, 1.501, -14.429], [-2.904, 4.462, -14.315], [-12.321, 1.498, -14.396], [-6.025, 1.512, -14.352], [-4.478, 0.04, -14.051], [-10.717, 0.03, -14.205], [-10.724, 2.972, -14.214], [-4.441, 2.976, -14.121], [-7.558, 0.006, -14.115], [-1.362, 0.019, -14.049], [-7.576, 3.005, -14.108], [-1.368, 2.985, -14.026], [-9.346, 4.402, -12.508], [-12.208, 4.432, -12.424], [-12.161, 1.514, -12.426], [-9.248, 1.512, -12.446], [-6.064, 1.532, -12.122], [-5.275, 4.448, -11.681], [-7.797, 3.126, -11.536], [-1.254, 2.901, -11.545], [-1.145, 0.069, -11.545], [-10.674, 0.018, -11.476], [-3.485, 0.876, -11.114], [-10.734, 2.954, -11.334], [-7.884, 5.768, -10.447], [-5.524, 2.402, -9.373], [-3.949, 4.515, -9.296], [-1.546, 3.576, -9.021], [-10.722, 3.728, -8.82], [-8.519, 5.807, -7.506], [-2.051, 1.538, -7.387], [-10.512, 1.543, -7.362], [-0.027, 5.838, -7.363], [-4.166, 0.061, -7.223], [-6.339, 1.408, -7.216], [-10.436, 2.952, -5.218], [-6.262, 2.952, -5.218], [-2.087, 2.952, -5.218], [0.0, 4.428, -5.218], [-8.349, 4.428, -5.218], [-4.174, 4.428, -5.218], [-8.349, 0.0, -3.131], [-4.174, 0.0, -3.131], [0.0, 0.0, -3.131], [-10.436, 1.476, -3.131], [-6.262, 1.476, -3.131], [-2.087, 1.476, -3.131], [-6.262, 2.952, -1.044], [-2.087, 2.952, -1.044], [-10.436, 2.952, -1.044], [-8.349, 4.428, -1.044], [-4.174, 4.428, -1.044], [0.0, 4.428, -1.044], [-4.174, 0.0, 1.044], [0.0, 0.0, 1.044], [-8.349, 0.0, 1.044], [-6.262, 1.476, 1.044], [-2.087, 1.476, 1.044], [-10.436, 1.476, 1.044], [-2.087, 2.952, 3.131], [-10.436, 2.952, 3.131], [-6.262, 2.952, 3.131], [-4.174, 4.428, 3.131], [0.0, 4.428, 3.131], [-8.349, 4.428, 3.131], [0.0, 0.0, 5.218], [-8.349, 0.0, 5.218], [-4.174, 0.0, 5.218], [-2.087, 1.476, 5.218], [-10.436, 1.476, 5.218], [-6.262, 1.476, 5.218], [-4.178, 4.405, 7.273], [-0.003, 4.414, 7.297], [-8.358, 4.413, 7.302], [-6.269, 2.943, 7.316], [-2.088, 2.94, 7.316], [-10.448, 2.936, 7.318], [-4.181, 5.9, 9.32], [-8.352, 0.027, 9.344], [-0.026, 5.894, 9.37], [-2.098, 1.474, 9.42], [-10.454, 1.466, 9.43], [-6.264, 1.481, 9.433], [-4.192, 4.343, 11.329], [-8.357, 4.444, 11.423], [-0.016, 4.422, 11.451], [-10.458, 2.986, 11.499], [-6.291, 2.924, 11.568], [-2.075, 2.882, 11.585], [-4.165, 5.855, 13.331], [-8.46, 5.648, 13.614], [-12.376, 5.681, 13.668], [-2.004, 1.322, 13.663], [-6.343, 1.514, 13.73], [-10.466, 1.769, 13.735], [-3.909, 3.715, 14.977], [-8.573, 1.949, 15.586], [-2.253, 2.083, 16.169], [-11.502, 2.06, 16.16], [-5.533, 2.105, 16.205], [-0.689, 3.515, 16.279], [-7.053, 3.514, 16.357], [-10.033, 3.497, 16.372], [-11.725, 4.951, 16.393], [-3.868, 0.646, 16.405], [-8.542, 4.976, 16.435], [-2.305, 5.044, 16.418], [-5.402, 5.066, 16.456], [-10.053, 0.603, 16.502], [-0.686, 0.607, 16.493], [-7.044, 0.623, 16.534], [-11.659, 2.076, 18.469], [-5.426, 2.077, 18.478], [-2.277, 2.076, 18.467], [-2.276, 5.035, 18.484], [-5.44, 5.037, 18.514], [-11.652, 5.028, 18.521], [-8.556, 2.08, 18.598], [-8.545, 5.023, 18.575], [-0.71, 3.531, 18.675], [-3.854, 3.536, 18.677], [-3.853, 0.638, 18.684], [-7.004, 3.512, 18.726], [-10.091, 3.521, 18.736], [-10.088, 0.625, 18.761], [-0.691, 0.623, 18.727], [-7.025, 0.646, 18.765], [-8.546, 5.033, 20.545], [-5.419, 5.036, 20.482], [-2.276, 5.036, 20.465], [-11.668, 5.032, 20.495], [-8.549, 2.082, 20.582], [-5.424, 2.079, 20.501], [-2.273, 2.08, 20.482], [-11.669, 2.08, 20.505], [-6.978, 0.6, 21.77], [-3.848, 0.603, 21.729], [-0.711, 0.603, 21.735], [-10.109, 0.6, 21.778], [-6.975, 3.562, 21.76], [-3.847, 3.561, 21.721], [-0.715, 3.557, 21.731], [-10.108, 3.56, 21.773], [-8.541, 5.029, 23.548], [-5.437, 5.031, 23.488], [-2.258, 5.029, 23.471], [-11.663, 5.027, 23.493], [-8.546, 2.081, 23.552], [-5.431, 2.078, 23.484], [-2.265, 2.079, 23.461], [-11.663, 2.083, 23.504], [-6.984, 0.605, 23.793], [-3.848, 0.598, 23.748], [-0.7, 0.597, 23.763], [-10.107, 0.594, 23.813], [-6.982, 3.55, 23.778], [-3.85, 3.555, 23.747], [-0.703, 3.558, 23.769], [-10.104, 3.561, 23.814]]}, "structure_relaxed_in_r2scan": {"lattice_angstrom": [[0.0, 5.904, 0.0], [-12.523, 0.0, 0.0], [-5.764, -2.304, 40.183]], "species": ["N", "N", "N", "N", "N", "N", "N", "N", "Nb", "Nb", "Nb", "Nb", "Nb", "Nb", "Nb", "Nb", "Cr", "Cr", "Cr", "Cr", "Nb", "In", "P", "P", "P", "P", "In", "P", "In", "In", "P", "In", "In", "In", "P", "P", "In", "In", "P", "In", "In", "In", "P", "P", "P", "In", "In", "In", "P", "P", "P", "In", "In", "In", "P", "P", "P", "In", "In", "In", "P", "P", "P", "In", "In", "In", "P", "P", "P", "In", "In", "In", "P", "P", "P", "P", "P", "P", "In", "In", "In", "In", "In", "In", "P", "P", "P", "P", "P", "P", "In", "In", "In", "In", "In", "In", "P", "P", "P", "P", "Nb", "Nb", "Nb", "Nb", "N", "N", "N", "Nb", "N", "Nb", "Nb", "Nb", "N", "N", "N", "N", "N", "N", "N", "N", "N", "N", "N", "Nb", "Nb", "Nb", "Nb", "Nb", "Nb", "Nb", "Nb", "Cr", "Cr", "Cr", "Cr", "Cr", "Cr", "Cr", "Cr", "Cr", "Cr", "Cr", "Cr", "Cr", "Cr", "Cr", "Cr", "Nb", "Nb", "Nb", "Nb", "Nb", "Nb", "Nb", "Nb", "N", "N", "N", "N", "N", "N", "N", "N"], "cartesian_positions_angstrom": [[-6.032, 4.404, -14.464], [-2.879, 1.452, -14.364], [-9.148, 4.399, -14.436], [-12.288, 4.399, -14.391], [-9.125, 1.437, -14.394], [-2.835, 4.405, -14.385], [-12.289, 1.44, -14.385], [-6.024, 1.46, -14.324], [-4.437, -0.036, -14.045], [-10.679, -0.035, -14.172], [-10.698, 2.908, -14.198], [-4.419, 2.958, -14.118], [-7.575, -0.044, -14.092], [-1.329, -0.032, -14.044], [-7.611, 2.942, -14.098], [-1.316, 2.922, -14.028], [-9.363, 4.34, -12.454], [-12.271, 4.351, -12.37], [-12.192, 1.438, -12.364], [-9.224, 1.454, -12.359], [-6.048, 1.495, -12.119], [-5.23, 4.424, -11.652], [-7.768, 3.089, -11.516], [-1.312, 2.826, -11.536], [-1.154, 0.004, -11.457], [-10.675, -0.06, -11.384], [-3.478, 0.874, -10.996], [-10.706, 2.888, -11.339], [-7.805, 5.728, -10.416], [-5.541, 2.4, -9.34], [-3.972, 4.488, -9.276], [-1.567, 3.572, -8.977], [-10.72, 3.734, -8.841], [-8.512, 5.782, -7.529], [-2.06, 1.525, -7.373], [-10.512, 1.537, -7.365], [-0.03, 5.839, -7.374], [-4.182, 0.068, -7.212], [-6.358, 1.4, -7.199], [-10.436, 2.952, -5.218], [-6.262, 2.952, -5.218], [-2.087, 2.952, -5.218], [0.0, 4.428, -5.218], [-8.349, 4.428, -5.218], [-4.174, 4.428, -5.218], [-8.349, 0.0, -3.131], [-4.174, 0.0, -3.131], [0.0, 0.0, -3.131], [-10.436, 1.476, -3.131], [-6.262, 1.476, -3.131], [-2.087, 1.476, -3.131], [-6.262, 2.952, -1.044], [-2.087, 2.952, -1.044], [-10.436, 2.952, -1.044], [-8.349, 4.428, -1.044], [-4.174, 4.428, -1.044], [0.0, 4.428, -1.044], [-4.174, 0.0, 1.044], [0.0, 0.0, 1.044], [-8.349, 0.0, 1.044], [-6.262, 1.476, 1.044], [-2.087, 1.476, 1.044], [-10.436, 1.476, 1.044], [-2.087, 2.952, 3.131], [-10.436, 2.952, 3.131], [-6.262, 2.952, 3.131], [-4.174, 4.428, 3.131], [0.0, 4.428, 3.131], [-8.349, 4.428, 3.131], [0.0, 0.0, 5.218], [-8.349, 0.0, 5.218], [-4.174, 0.0, 5.218], [-2.087, 1.476, 5.218], [-10.436, 1.476, 5.218], [-6.262, 1.476, 5.218], [-4.154, 4.407, 7.274], [0.023, 4.421, 7.304], [-8.336, 4.417, 7.304], [-6.25, 2.944, 7.319], [-2.058, 2.94, 7.322], [-10.422, 2.934, 7.321], [-4.14, 5.907, 9.32], [-8.301, 0.012, 9.364], [0.016, 5.9, 9.38], [-2.053, 1.482, 9.439], [-10.403, 1.465, 9.431], [-6.226, 1.487, 9.438], [-4.124, 4.336, 11.321], [-8.284, 4.454, 11.453], [0.04, 4.431, 11.466], [-10.379, 3.003, 11.478], [-6.232, 2.904, 11.595], [-2.014, 2.883, 11.608], [-4.123, 5.873, 13.298], [-8.408, 5.693, 13.664], [-12.309, 5.677, 13.689], [-1.958, 1.346, 13.716], [-6.261, 1.45, 13.749], [-10.323, 1.908, 13.809], [-3.991, 3.763, 14.973], [-8.767, 2.077, 15.824], [-2.34, 2.113, 16.201], [-11.652, 2.088, 16.022], [-5.594, 2.14, 16.253], [-0.792, 3.537, 16.413], [-7.156, 3.537, 16.44], [-10.179, 3.544, 16.486], [-11.796, 5.03, 16.446], [-3.965, 0.675, 16.502], [-8.661, 5.036, 16.464], [-2.382, 5.049, 16.471], [-5.521, 5.062, 16.497], [-10.19, 0.627, 16.529], [-0.784, 0.649, 16.55], [-7.155, 0.647, 16.563], [-11.768, 2.095, 18.519], [-5.515, 2.101, 18.513], [-2.399, 2.104, 18.503], [-2.378, 5.054, 18.53], [-5.539, 5.059, 18.543], [-11.758, 5.048, 18.608], [-8.67, 2.096, 18.573], [-8.67, 5.047, 18.634], [-0.81, 3.534, 18.731], [-3.951, 3.552, 18.723], [-3.947, 0.654, 18.75], [-7.12, 3.531, 18.74], [-10.207, 3.534, 18.8], [-10.212, 0.658, 18.814], [-0.804, 0.662, 18.766], [-7.13, 0.663, 18.775], [-8.655, 5.044, 20.567], [-5.522, 5.049, 20.501], [-2.384, 5.051, 20.498], [-11.781, 5.046, 20.55], [-8.662, 2.098, 20.578], [-5.532, 2.097, 20.516], [-2.372, 2.098, 20.513], [-11.775, 2.101, 20.549], [-7.089, 0.62, 21.767], [-3.953, 0.624, 21.753], [-0.819, 0.619, 21.762], [-10.221, 0.623, 21.8], [-7.096, 3.57, 21.761], [-3.956, 3.578, 21.734], [-0.815, 3.574, 21.756], [-10.221, 3.573, 21.797], [-8.635, 5.05, 23.544], [-5.551, 5.046, 23.498], [-2.363, 5.047, 23.488], [-11.785, 5.048, 23.536], [-8.624, 2.099, 23.542], [-5.551, 2.094, 23.501], [-2.37, 2.096, 23.486], [-11.791, 2.101, 23.53], [-7.086, 0.619, 23.79], [-3.956, 0.617, 23.761], [-0.822, 0.616, 23.789], [-10.209, 0.621, 23.824], [-7.085, 3.576, 23.786], [-3.956, 3.571, 23.753], [-0.826, 3.578, 23.797], [-10.209, 3.579, 23.828]]}}], "notes_on_the_results": {"notes": ["the search could add or remove atoms at the chemical potentials given, as if from a reservoir, and the interface energy includes what that gained; had the two crystals been their only source, with pure elements left over, the same cells would give 2.07 J/m², or less if those elements reacted in turn"]}, "run_times": ["structure search with the learned potential PET-MAD (163 atoms): 680 s on 16 vCPUs (Intel Xeon).", "r²SCAN relaxation in our DFT code (163 atoms): 906 s on 16 vCPUs (AMD EPYC).", "r²SCAN single point in our DFT code (163 atoms): 922 s on 16 vCPUs (AMD EPYC)."]}